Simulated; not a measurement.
{"formula": "Pd3Zn", "space_group": "Pm-3m", "property": "Bader charges", "method": {"name": "r²SCAN, with Bader's analysis of the density", "program": "our DFT code", "known_error": "In our tests on over 100 crystals, our DFT code's and VASP's mean charges of an element differed by 0.01 e in the median, and by about 0.3 e at most, in perchlorates, where our DFT code's match a calculation with all the electrons."}, "notes": ["A Bader charge is not an oxidation state: in a salt it's usually smaller, and in an alloy it also counts how the atoms share the space.", "Our own script averages the atoms' charges, and gives any maximum of the density on a bond between two like atoms of a non-metal or metalloid to those atoms.", "Electrons between the atoms, as in an electride, count as an atom's unless the density has a maximum there."], "structure": {"cell": {"a": 3.872}, "sites": [["Pd", "3c", 0, 0.5, 0.5], ["Zn", "1a", 0, 0, 0]], "relaxed_in": "r²SCAN", "starting_structure": "a calculated one from the Materials Project"}, "values": {"mean_charges_e": {"Pd": -0.19, "Zn": 0.58}, "mean_basin_volumes_Å3": {"Pd": 15.6, "Zn": 11.2}}, "ground_state": {"method": "r²SCAN", "program": "our DFT code", "energy_above_hull_meV_per_atom": 47, "magnetic_order": "none"}, "notes_on_the_results": {"notes": ["The remaining notes are on the crystal's structure and ground state.", "Another structure of this formula, one from the Materials Project in space group I4/mmm, lies 23 meV per atom below the crystal."]}, "run_times": {"this_property": ["Our DFT code, r²SCAN single point with Bader charges (4 atoms, 3,456 k-points): 15 s on 4 vCPUs (Intel Xeon)."]}}